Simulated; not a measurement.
{"formula": "CsScSn2Cl8", "space_group": "P-3", "property": "orbital make-up of the electronic states", "method": {"name": "r²SCAN+rVV10, with Löwdin's projections of the states", "program": "our DFT code", "known_error": "In our tests on 61 crystals, our DFT code and VASP agreed within 0.05 eV on a centre and 1 point on a share nine times in ten, but another choice of orbitals often changes a share by 10 to 60% of itself, and typically moves a centre by 0.1 eV, or by 0.3 for an early metal's d and 0.7 for a metal's p."}, "notes": ["Our DFT code projects the states on free atoms' orbitals, made orthogonal by Löwdin's method, and our own script averages over energy, so counts and shares are approximate.", "A shell's centre is the mean energy of the middle 80% of its filled states, over all its element's atoms, and its marks are the means around their 10% and 90% points. Its count includes its share of the bonds, so a formally empty shell has one too.", "Energies are from the valence-band top, and states are counted down to −17 eV. A shell may have gaps between its marks, so its centre is a mean and needn't be a level. Weight in a distant band can pull a mark far out, and the centre too.", "The shares of the highest filled and the lowest empty state are means over any states that are degenerate with them. Those within 0.3 eV can differ, since a flatter band nearby can outweigh that state.", "The rest of the states lies in shells that aren't named, such as most elements' outer s, or in no orbital, as between the atoms. Most metals' empty p shells aren't projected on, so their neighbours' counts and shares take in part of that weight.", "The empty d shell of Cs isn't projected on, so the other atoms' shares take in part of that weight.", "The d shell of Sc is wide enough to take in part of the neighbours' states, so its weight in the filled states can be too high.", "These states are calculated without spin–orbit coupling, which would split Cs 5p and Sn 5p.", "The remaining notes are on the crystal's structure and ground state.", "The gap of a halide in r²SCAN+rVV10 is typically 25 to 35% too narrow, by our tests."], "structure": {"cell": {"a": 6.796, "c": 8.781}, "sites": [["Cs", "1a", 0, 0, 0], ["Sc", "1b", 0, 0, 0.5], ["Sn", "2d", "1/3", "2/3", 0.3445], ["Cl", "2d", "1/3", "2/3", 0.0655], ["Cl", "6g", 0.0842, 0.3292, 0.6655]], "relaxed_in": "r²SCAN+rVV10", "starting_structure": "a calculated one from the Alexandria database"}, "values": {"filled_shells": {"Cs 5p": {"electrons_per_atom": 6.0, "centre_eV": -6.58, "lower_mark_eV": -6.7, "upper_mark_eV": -6.4}, "Sc 3d": {"electrons_per_atom": 1.5, "centre_eV": null, "lower_mark_eV": null, "upper_mark_eV": -1.6}, "Sn 5s": {"electrons_per_atom": 1.9, "centre_eV": -4.18, "lower_mark_eV": -7.2, "upper_mark_eV": -0.1}, "Sn 5p": {"electrons_per_atom": 1.3, "centre_eV": null, "lower_mark_eV": null, "upper_mark_eV": -0.9}, "Cl 3p": {"electrons_per_atom": 5.5, "centre_eV": -2.21, "lower_mark_eV": -3.8, "upper_mark_eV": -1.0}}, "shares_within_0.3_eV_of_the_valence_band_top_percent": {"Cl 3p": 61, "Sn 5s": 30, "Sn 5p": 6, "Sc 3d": 1, "the rest": 2}, "shares_within_0.3_eV_of_the_conduction_band_bottom_percent": {"Sc 3d": 73, "Sn 5p": 15, "Cl 3p": 8, "the rest": 4}, "shares_of_the_highest_filled_state_percent": {"Cl 3p": 61, "Sn 5s": 31, "Sn 5p": 6, "the rest": 1}, "shares_of_the_lowest_empty_state_percent": {"Sc 3d": 52, "Sn 5p": 33, "Cl 3p": 9, "the rest": 6}}, "ground_state": {"method": "r²SCAN+rVV10", "program": "our DFT code", "energy_above_hull_meV_per_atom": 41, "magnetic_order": "none"}, "notes_on_the_results": {"notes": ["Part of Sc 3d lies far down, among the s bands, which pull its lower mark down to −12.1 eV, and can pull its centre too, which comes out at −3.55 eV, so neither is given as a value.", "Part of Sn 5p lies far down, among the s bands, which pull its lower mark down to −14.4 eV, and can pull its centre too, which comes out at −4.33 eV, so neither is given as a value.", "The highest energy at which Cs 5p holds most of the states is −6.52 eV, and the next band begins 0.45 eV above that.", "The remaining notes are on the crystal's structure and ground state.", "The crystal's relaxation began in space group P-1 with 12 atoms in the primitive cell, and ended within 0.03 Å of the higher symmetry of space group P-3."]}, "run_times": {"this_property": ["Our DFT code, r²SCAN+rVV10 single point with density of states (12 atoms, 75 k-points, 700-point k-mesh for the density of states): 2.2 min on 16 vCPUs (Intel Xeon)."]}}